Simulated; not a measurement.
{"formula": "Zr3Pd2PtGa3", "space_group": "P-6", "property": "electric field gradients and quadrupole couplings", "method": {"name": "r²SCAN", "program": "our DFT code", "known_error": "These runs use's own PAW data, which differ from the ground state's."}, "notes": ["The gradients are for atoms at rest. Vzz is the tensor's principal value of largest size. A coupling is the size of eQVzz/h, for the isotope's tabulated quadrupole moment Q (Stone, IAEA, INDC(NDS)-0833, 2021). A site's number counts its element's sites in the structure's order.", "Spin–orbit coupling is left out, which can move the gradients at and beside Pt. In our tests it moved some heavy elements' by next to nothing, and Bi's in Bi₂Se₃ by over half.", "We haven't compared a gradient at Pt with measurement, so the known error doesn't cover it."], "caution": "Some of these results are doubtful; see the notes after them.", "structure": {"cell": {"a": 7.177, "c": 7.043}, "sites": [["Zr", "3j", 0.0201, 0.4102, 0], ["Zr", "3k", 0.4137, 0.0252, 0.5], ["Pd", "1a", 0, 0, 0], ["Pd", "1b", 0, 0, 0.5], ["Pd", "2h", "1/3", "2/3", 0.2827], ["Pt", "2i", "2/3", "1/3", 0.2176], ["Ga", "6l", 0.0037, 0.7355, 0.25]], "relaxed_in": "r²SCAN", "starting_structure": "a guess, made by putting other elements into another crystal's structure, and relaxing or resizing it with learned potentials"}, "values": {"sites": {"Zr1": {"Vzz_1e21_V_per_m2": -5.85, "asymmetry": 0.96, "isotope": "91Zr", "quadrupole_coupling_size_MHz": 24.9, "highest_NQR_line_MHz": 6.63}, "Zr2": {"Vzz_1e21_V_per_m2": 4.88, "asymmetry": 0.62, "isotope": "91Zr", "quadrupole_coupling_size_MHz": 20.8, "highest_NQR_line_MHz": 5.84}, "Pd1": {"Vzz_1e21_V_per_m2": 6.96, "asymmetry": 0.0, "isotope": "105Pd", "quadrupole_coupling_size_MHz": 111, "highest_NQR_line_MHz": 33.3}, "Pd2": {"Vzz_1e21_V_per_m2": 6.52, "asymmetry": 0.0, "isotope": "105Pd", "quadrupole_coupling_size_MHz": 104, "highest_NQR_line_MHz": 31.2}, "Pd3": {"Vzz_1e21_V_per_m2": 5.5, "asymmetry": 0.0, "isotope": "105Pd", "quadrupole_coupling_size_MHz": 87.8, "highest_NQR_line_MHz": 26.3}, "Pt": {"Vzz_1e21_V_per_m2": 8.61, "asymmetry": 0.0, "Vzz_axis": "along c"}, "Ga": {"Vzz_1e21_V_per_m2": -3.5, "asymmetry": 0.8, "isotope": "69Ga", "quadrupole_coupling_size_MHz": 14.5, "highest_NQR_line_MHz": 7.98}}}, "ground_state": {"method": "r²SCAN", "program": "our DFT code", "energy_above_hull_meV_per_atom": 4, "magnetic_order": "none"}, "notes_on_the_results": {"notes": ["By Löwdin's projections in our DFT code, Pt's d orbitals hold 8.82 electrons, and dxy + dx²−y² − (dxz + dyz)/2 − dz² is 0.00, with z along the axis of Vzz. These counts move charge from anions to cations, so they compare only between sites with like neighbours, and to about 0.03 electron. A positive imbalance makes Vzz more positive, but uneven p orbitals, which aren't counted, often outweigh it.", "The gradient at Pd1, Pd2, Pd3 and Pt is what is left of large parts that cancel. In our repeats of gradients over 0.3 × 10²¹ V/m² that passed our other checks, our DFT code's and VASP's sizes differed by over a quarter at 3 of 36 sites of Pd.", "At Zr1, Zr2, Pd1, Pd2, Pd3 and Ga, a coarser mesh of k-points may change the gradient by up to a quarter, or by 0.04 × 10²¹ V/m² where it is small.", "Where the asymmetry is near 1, Vzz's sign and axis say little."]}, "run_times": {"this_property": ["Our DFT code, r²SCAN single point with electric field gradients (18 atoms, 675 k-points): 4.3 min on 4 vCPUs (Intel Xeon).", "Our DFT code, r²SCAN single point with electric field gradients on a coarser k-mesh as a check (18 atoms, 7×7×7 k-mesh): 98 s on 4 vCPUs (Intel Xeon).", "Our DFT code, r²SCAN single point (18 atoms, 7×7×7 k-mesh): 31 s on 16 vCPUs (AMD EPYC).", "Together these used 32 vCPU-minutes."]}}